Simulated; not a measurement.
{"what": "The least recoil energy that knocks Zr off a surface, as in sputtering and in the ion step of plasma atomic layer etching", "surface": "hydroxylated monoclinic ZrO₂(-111), with 4.5 bridging OH per nm²", "kick": "It's given to the Zr atom, along the outward normal.", "series": "Other records change the material, its ending, the modifier, its coverage, the kicked atoms or the angle.", "method": "Born–Oppenheimer molecular dynamics in plane-wave PAW DFT, with r²SCAN in VASP, a cutoff of 400 eV and no dipole correction. It has Γ alone, Gaussian smearing of 0.08 eV, whose free energy it follows, and the PAW files H, O and Zr_sv.", "search": "The kicked atoms are given one common velocity, and the rest start still, at 0 K. Velocity Verlet moves them on VASP's forces, with no thermostat and a time step that keeps each move under about 0.1 Å. As bonds stretch, the electrons are solved again from spin-polarised starts, and a lower state is taken. A trial near the threshold then goes back to about where that state became the lower. The energy that it still gains is added to the outward motion of the kicked atoms and their ligands. A trial ends once the leading atom has turned back, or has come clear, with whatever it carries, by 2.5 Å more than the covalent radii's sum and at least 4 Å, or by 0.8 Å less once it's over the whole slab and pulled by under 0.2 eV/Å. One that does neither in 1.6 ps or 700 steps, or that nears the slab's next image, counts as not leaving. One that is clear counts as leaving if it has energy to spare. That is its kinetic energy along the normal, less the binding that remains and the numerical drift of the total energy, of which a hot molecule, or one with atoms that weren't kicked, is charged only its rise's share. The binding comes from the slab and the fragment calculated apart, each neutral and as it stands. Kicks are tried until one that takes it off and one that doesn't lie within 6%. That assumes that a stronger kick never does less, which can fail where the atom runs into others or can take them with it. Where that seemed likely, a weaker kick was tried too.", "limits": "This is one site and one direction, and counts only the first flight. What leaves is taken to be neutral, and the electrons stay in their lowest state that was found. Their total spin is free to change, which a real flight may be too quick for, and would then cost more. There are no vibrations, which would spread the threshold, and no spin–orbit coupling, which would lower it for a heavy open-shell atom. It isn't the ion energy at which sputtering begins, since an ion passes on only part of its energy, and that has to be turned outwards.", "check_against_measurements": "Three thresholds in r²SCAN were checked against electron-beam damage. A threshold's largest part is the energy to free an atom, which was checked by 24 elements' cohesive energies, without zero-point or spin–orbit terms. In r²SCAN those are a mean of 0.36 eV (6%) off, and the differences between elements 0.51 eV (25%), of which 94% have the right sign. The three thresholds meet the marks that were set beforehand, and those differences miss theirs, of 20%. Neither check has a surface of this sort, so it's unchecked.", "slab": "Zr₃₆H₁₂O₇₈, over 133 Å². The slab was cut from the bulk crystal, with 3 trilayers, of which the lowest is held. Water was split on it, at places that were sought with the learned potential PET-MAD and ranked in r²SCAN+rVV10. Its back has the same ending, which is held too. Every OH bridges two Zr, whereas half of those on the like face of HfO₂ are terminal, so the two differ in their sites as well as their cation. Its lattice is r²SCAN+rVV10's, from our DFT code. Its free atoms were relaxed in r²SCAN in VASP, to a largest force of 0.03 eV/Å.", "threshold_in_r²SCAN": {"eV": 18.6, "between_eV": [18.64, 19.67], "found": "where the spare energy vanishes, by interpolation", "the_Zr_leaves_just_above_it_as": "ZrO(OH)₂"}, "the_kicked_atoms": {"about": "In r²SCAN, before the kick. Bonds are judged by distance, up to 1.25 times the covalent radii's sum, but none is counted between a compound's cations, and only one for an H on a non-metal. Bader's charges scatter by about 0.1 e between like atoms.", "kicked_mass_Da": 91.2, "depth_of_the_Zr_under_the_highest_atom_Å": 1.64, "bonds_to_the_rest_Å": {"Zr–O": [2.08, 2.15, 2.17, 2.19, 2.22, 2.27, 2.36]}, "in_the_way": "Going straight, a kicked Zr would pass 2.01 Å from O 118. They're 2.36 Å apart at rest, and their covalent radii sum to 2.41. That atom is carried off too.", "Bader_charges_e": {"the_kicked_Zr": 2.68, "mean_of_the_atoms_that_hold_it": {"O": -1.32}}, "the_slab's_gap_on_these_k_points_eV": 4.43}, "frozen_removal_energy": {"about": "The energy to take the kicked atoms far away with every atom frozen, theirs and the slab's, as single points on the r²SCAN structure. The slab and the free atoms are each neutral, and each the lowest that a few starting spins led to. The other methods start from r²SCAN's electronic states, and only rVV10 has long-range dispersion. Nothing relaxes, so it's more than a desorption energy.", "eV": {"r²SCAN": 24.77, "r²SCAN+rVV10": 25.1, "PBEsol": 24.98, "RPBE": 22.64, "HSE06": 25.36}, "the_methods": "agree that it costs energy", "spread_eV": 2.71, "spread_%_of_r²SCAN's": 11.0, "moments_in_r²SCAN_μB": {"free Zr": 4, "the slab that is left": 4.0}, "note": "That is r²SCAN's lowest state of the free atom, but the real one's has 2 unpaired electrons, by ASE's table."}, "trials_in_r²SCAN": [{"kick_eV": 15.84, "outcome": "the Zr turned back", "after_fs": 207, "steps_calculated": 171, "highest_rise_Å": 2.97, "drift_of_the_total_energy_%_of_the_kick": 4.1}, {"kick_eV": 18.64, "outcome": "ZrO(OH)₂ comes clear, but would fall back", "after_fs": 289, "steps_calculated": 255, "highest_rise_Å": 4.91, "binding_that_remains_eV": 0.16, "spare_eV": -0.01, "drift_of_the_total_energy_%_of_the_kick": 4.7}, {"kick_eV": 19.67, "outcome": "ZrO(OH)₂ leaves", "after_fs": 248, "steps_calculated": 207, "highest_rise_Å": 5.46, "binding_that_remains_eV": 0.15, "spare_eV": 0.73, "drift_of_the_total_energy_%_of_the_kick": 4.2}, {"kick_eV": 20.75, "outcome": "ZrO(OH)₂ leaves", "after_fs": 229, "steps_calculated": 195, "highest_rise_Å": 5.72, "binding_that_remains_eV": 0.12, "spare_eV": 1.57, "drift_of_the_total_energy_%_of_the_kick": 3.6}, {"kick_eV": 23.78, "outcome": "ZrO(OH)₂ leaves", "after_fs": 147, "steps_calculated": 124, "highest_rise_Å": 4.73, "kinetic_energy_along_the_normal_eV": 4.46, "binding_that_remains_eV": 0.33, "spare_eV": 3.87, "drift_of_the_total_energy_%_of_the_kick": 2.5}, {"kick_eV": 34.97, "outcome": "Zr(OH)₂ leaves", "after_fs": 91, "steps_calculated": 78, "highest_rise_Å": 5.3, "kinetic_energy_along_the_normal_eV": 12.62, "binding_that_remains_eV": 0.69, "spare_eV": 11.81, "gained_by_changes_of_spin_state_eV": 0.01, "drift_of_the_total_energy_%_of_the_kick": 0.5}], "the_slowest_flight_that_left": {"about": "In r²SCAN, after the kick of 19.67 eV. The rise, the kinetic energy and the pull are along the normal, for the centre of mass of the kicked atoms with any ligands that hung on them, less any that have broken away. Their moment is that within the PAW spheres, which hold only part of it.", "columns": ["fs", "rise_Å", "kinetic_energy_eV", "the_cell's_potential_energy_eV", "pull_back_eV_per_Å", "moment_μB"], "rows": [[8.39, 0.53, 17.78, 1.82, 6.24, 0.0], [17.35, 1.05, 14.02, 4.76, 7.55, 0.0], [26.35, 1.51, 10.56, 6.83, 7.69, 0.0], [38.35, 2.02, 6.43, 9.67, 8.67, 0.0], [56.35, 2.53, 2.0, 11.53, 7.52, 0.0], [88.19, 3.01, 0.78, 10.63, 2.4, 0.0], [125.52, 3.51, 1.53, 12.21, 3.06, 0.0], [163.96, 4.03, 13.3, -4.43, 0.0], [188.57, 4.51, 1.2, 12.69, 2.61, 0.0], [215.99, 5.01, 1.6, 13.92, 2.77, 0.0]], "hardest_pull_eV_per_Å": 8.87, "at_a_rise_of_Å": 2.22, "as_ZrO(OH)₂_comes_clear": {"angle_from_the_normal_deg": 37, "kinetic_energy_of_its_sideways_motion_eV": 0.66, "kinetic_energy_of_its_rotation_and_vibration_eV": 3.13, "kinetic_energy_of_the_slab_eV": 2.53, "largest_move_of_an_atom_of_the_slab_Å": 1.66}}, "least_energy_of_a_particle_that_could_give_the_kick": {"about": "By the kinematics of one elastic head-on collision, from the r²SCAN threshold. They hold only for one direct hit from behind the atom, as by an electron that has crossed a thin foil, and aren't thresholds for a plasma's ions.", "an_ion_eV": {"He": 116.0, "Ne": 31.4, "Ar": 22.0, "Kr": 18.7, "Xe": 19.3}, "an_electron_keV": 515.0}, "tests_of_the_method": {"The frozen removal energy in r²SCAN on a shifted 2×2 mesh": {"eV": 24.8, "difference_eV": 0.03, "difference_%": 0.1}}, "structure": {"about": "In Å, with atoms counted from 0.", "cell": [[11.97, 0.0, 0.0], [-4.981, 11.115, 0.0], [0.0, 0.0, 24.4]], "symbols": ["H", "H", "H", "H", "H", "H", "O", "O", "O", "O", "O", "O", "O", "O", "O", "O", "O", "O", "O", "O", "O", "Zr", "Zr", "Zr", "Zr", "Zr", "Zr", "Zr", "Zr", "Zr", "O", "O", "O", "Zr", "Zr", "Zr", "O", "O", "O", "O", "O", "O", "O", "O", "O", "O", "O", "O", "O", "O", "O", "O", "O", "O", "Zr", "Zr", "Zr", "O", "O", "O", "Zr", "Zr", "Zr", "Zr", "Zr", "Zr", "O", "O", "O", "Zr", "Zr", "Zr", "O", "O", "O", "O", "O", "O", "O", "O", "O", "O", "O", "O", "O", "O", "O", "O", "O", "O", "Zr", "Zr", "Zr", "O", "O", "O", "Zr", "Zr", "Zr", "Zr", "Zr", "Zr", "Zr", "Zr", "Zr", "O", "O", "O", "O", "O", "O", "O", "O", "O", "O", "O", "O", "O", "O", "O", "H", "H", "H", "H", "H", "H"], "positions": [[0.808, 9.414, 2.0], [6.455, 5.707, 2.001], [0.136, 2.003, 2.001], [1.79, 6.416, 2.131], [7.439, 2.71, 2.131], [-3.862, 10.115, 2.135], [-0.314, 2.757, 2.399], [6.005, 6.461, 2.4], [0.357, 10.167, 2.4], [2.297, 7.037, 2.664], [7.946, 3.331, 2.665], [-3.355, 10.739, 2.665], [5.014, 4.129, 3.315], [10.665, 0.424, 3.316], [-0.636, 7.834, 3.316], [2.496, 4.404, 3.561], [-3.154, 8.109, 3.562], [8.146, 0.699, 3.563], [4.15, 0.677, 3.63], [4.819, 8.087, 3.63], [-1.501, 4.382, 3.631], [-1.617, 9.764, 3.648], [9.684, 2.355, 3.648], [4.033, 6.059, 3.648], [3.741, 2.632, 4.046], [-1.91, 6.337, 4.046], [4.411, 10.042, 4.046], [0.575, 3.813, 4.1], [6.226, 0.108, 4.101], [6.894, 7.518, 4.101], [1.75, 2.014, 4.175], [8.07, 5.719, 4.178], [2.42, 9.424, 4.178], [6.821, 4.106, 4.405], [0.501, 0.4, 4.405], [1.17, 7.811, 4.405], [0.24, 5.845, 4.743], [6.559, 9.55, 4.743], [5.89, 2.14, 4.743], [-0.659, 2.231, 5.026], [5.661, 5.936, 5.027], [0.01, 9.641, 5.027], [-2.731, 10.48, 5.24], [8.57, 3.07, 5.241], [2.919, 6.775, 5.241], [4.465, 10.419, 5.997], [-1.855, 6.714, 5.997], [3.795, 3.009, 5.997], [7.355, 7.607, 6.33], [6.686, 0.197, 6.331], [1.035, 3.902, 6.33], [0.244, 0.317, 6.552], [0.914, 7.727, 6.552], [6.564, 4.022, 6.552], [6.232, 9.444, 6.855], [5.562, 2.034, 6.855], [-0.088, 5.739, 6.855], [-1.403, 4.168, 7.028], [4.916, 7.873, 7.028], [4.247, 0.463, 7.028], [6.038, 6.047, 7.185], [0.388, 9.752, 7.185], [-0.282, 2.342, 7.185], [-2.682, 10.965, 7.275], [8.619, 3.555, 7.274], [2.968, 7.26, 7.275], [-1.559, 9.136, 7.429], [9.742, 1.726, 7.429], [4.092, 5.431, 7.429], [8.426, 0.157, 7.603], [2.776, 3.862, 7.603], [-2.874, 7.567, 7.602], [1.774, 1.873, 7.906], [2.444, 9.283, 7.906], [8.094, 5.578, 7.906], [-3.998, 9.406, 8.131], [7.303, 1.996, 8.131], [1.652, 5.701, 8.131], [5.214, 10.293, 8.46], [4.544, 2.883, 8.46], [-1.106, 6.588, 8.46], [-0.231, 2.83, 9.221], [6.089, 6.534, 9.221], [0.439, 10.239, 9.221], [-2.307, 11.07, 9.421], [8.994, 3.661, 9.421], [3.344, 7.366, 9.421], [-3.204, 7.459, 9.711], [8.097, 0.049, 9.711], [2.446, 3.754, 9.711], [1.526, 1.781, 10.051], [2.195, 9.191, 10.051], [7.846, 5.486, 10.051], [0.27, 0.177, 10.303], [6.59, 3.882, 10.302], [0.94, 7.587, 10.302], [7.767, 2.085, 10.36], [-3.534, 9.495, 10.36], [2.117, 5.789, 10.36], [5.272, 10.668, 10.407], [4.602, 3.258, 10.407], [-1.048, 6.963, 10.407], [-1.35, 3.539, 10.822], [4.97, 7.244, 10.822], [-0.681, 10.949, 10.822], [4.187, 5.218, 10.828], [9.838, 1.513, 10.828], [-1.463, 8.922, 10.828], [6.513, 8.902, 10.905], [5.844, 1.492, 10.905], [0.193, 5.197, 10.906], [3.324, 1.764, 11.148], [3.994, 9.174, 11.148], [-2.326, 5.468, 11.148], [1.067, 9.977, 11.793], [6.717, 6.272, 11.793], [0.397, 2.567, 11.793], [-2.646, 10.549, 12.066], [8.654, 3.14, 12.066], [3.004, 6.845, 12.067], [1.577, 10.601, 12.327], [7.227, 6.896, 12.327], [0.907, 3.192, 12.327], [2.548, 7.601, 12.46], [8.198, 3.897, 12.46], [1.878, 0.191, 12.46]], "held_atoms": [0, 1, 2, 3, 4, 5, 6, 7, 8, 9, 10, 11, 12, 13, 14, 15, 16, 17, 18, 19, 20, 21, 22, 23, 24, 25, 26, 27, 28, 29, 30, 31, 32, 33, 34, 35, 36, 37, 38, 39, 40, 41, 42, 43, 44], "kicked_atoms": [102], "direction_of_the_kick": [0, 0, 1], "moves_of_over_0.2_Å_by_the_end_of_the_trial_at_19.67_eV": {"O 75": [0.02, -0.12, 0.23], "O 80": [0.2, 0.1, -0.11], "O 81": [-0.12, -0.6, 0.12], "O 85": [-0.14, 0.1, 0.31], "O 87": [0.23, -0.45, 0.37], "O 88": [0.0, -0.08, -0.24], "Zr 92": [-0.22, -0.05, 0.1], "O 93": [0.1, 0.01, 0.62], "O 94": [-0.16, -0.03, 0.55], "O 95": [0.12, 0.05, -0.35], "Zr 97": [-0.04, -0.09, 0.27], "Zr 99": [0.03, 0.22, -0.03], "Zr 100": [-0.12, -0.09, 0.2], "Zr 101": [0.21, -0.06, -0.15], "Zr 102": [-1.64, 0.79, 5.46], "Zr 103": [-0.06, 0.06, 0.24], "O 105": [-0.14, -0.1, 0.13], "O 106": [-0.65, -0.31, 0.52], "O 108": [0.06, -0.21, 0.08], "O 109": [-0.06, -0.17, -0.1], "O 110": [0.01, 0.28, 0.11], "O 112": [0.17, 0.12, 0.01], "O 113": [-2.02, -1.65, 3.94], "O 114": [0.17, -0.09, 0.07], "O 115": [-0.11, -0.16, 0.24], "O 116": [-1.82, 1.52, 3.24], "O 117": [0.28, -0.12, 0.21], "O 118": [-0.78, 1.77, 5.72], "O 119": [0.09, 0.1, 0.16], "H 120": [0.13, -0.23, 0.23], "H 121": [-0.97, -1.25, 0.48], "H 122": [-2.47, 0.2, 2.05], "H 123": [0.1, 0.1, 0.18], "H 124": [-0.06, 1.36, 6.19], "H 125": [0.31, -0.1, 0.22]}}, "run_times": ["r²SCAN relaxation in VASP (126 atoms): 1,165 s on 32 vCPUs (AMD EPYC).", "single point in VASP (r²SCAN), 9 runs (120 to 126 atoms): 153 to 2,870 s each on 32 vCPUs (AMD EPYC, Intel Xeon).", "single points of a free atom or molecule in VASP, in several spin states (r²SCAN), 6 runs (1 to 6 atoms): 132 to 1,186 s each on 16 vCPUs (AMD EPYC, Intel Xeon).", "a leg of a r²SCAN trajectory in VASP, 21 runs (126 atoms): 379 to 5,170 s each on 32 vCPUs (AMD EPYC, Intel Xeon).", "single points in VASP (r²SCAN, r²SCAN+rVV10, PBEsol, RPBE), 2 runs (125 to 126 atoms): 347 to 1,251 s each on 32 vCPUs (AMD EPYC).", "single points of a free atom or molecule in VASP, in several spin states (r²SCAN, r²SCAN+rVV10, PBEsol, RPBE) (1 atoms): 1,006 s on 16 vCPUs (AMD EPYC).", "r²SCAN single point in VASP, with Bader's charges by critic2 (126 atoms): 191 s on 32 vCPUs (AMD EPYC).", "single points in VASP (r²SCAN, HSE06), 2 runs (125 to 126 atoms): 1,180 to 4,806 s each on 32 vCPUs (AMD EPYC, Intel Xeon).", "single points of a free atom or molecule in VASP, in several spin states (r²SCAN, HSE06) (1 atoms): 779 s on 16 vCPUs (Intel Xeon)."]}